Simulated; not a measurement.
{"defect": "Ga in place of As (an antisite)", "place": "3.7 Å into the GaAs from interface 1, the (001) interface of GaAs under Al₀.₂₅Ga₀.₇₅As", "stack": "Al₀.₂₅Ga₀.₇₅As on GaAs(001)", "series": ["Ga on the As site of GaAs in a stack of Al₀.₂₅Ga₀.₇₅As on GaAs(001), by its depth at interface 1, the (001) interface of GaAs under Al₀.₂₅Ga₀.₇₅As"], "model": "The clean cell has 192 atoms and is 11.3 × 11.3 Å in the plane. It repeats 18 Å of GaAs and 16 Å of Al₀.₂₅Ga₀.₇₅As, with no vacuum. The cell is a coherent (001) superlattice of 18 Å of GaAs and 16 Å of Al₀.₂₅Ga₀.₇₅As, with GaAs's r²SCAN lattice constant in the plane (a = 5.668 Å). An alloy is ordered, so that each site's four neighbours have their sublattice's mean composition, and its band edges differ somewhat from a random one's. The alloy's cation planes are in turn pure Ga and half Al, so its nearest Al lies 3.5 Å from interface 1 and 0.7 Å from interface 2. It was built from the ideal lattices, and r²SCAN relaxed its atoms and its period.", "method": "Plane-wave PAW DFT in our DFT code, with waves that fade out about a cutoff of 510 eV and end at 561, the one k-point (¼, ¼, ¼) and 0.01 eV of Gaussian smearing. The meta-GGA r²SCAN and the screened hybrid HSE06 each relaxed all the atoms, at a fixed lattice. The learned potential PET-MAD, which knows no charge, relaxed 46 starts near this site and proposed 10 forms. Rough neutral single points, and then the relaxed states' orbitals, suggested which charges could be stable with the Fermi level between about -0.3 and 1.5 eV on HSE06's scale below. No charge past ±4 was tried, nor past ±2 in a cell that differs from the clean one only by an O atom or an added H. r²SCAN relaxed the likeliest forms, and some that were built by rule, with the charge +4, +3, +2, +1, 0, −1 or −2. In each charge that it held, it also relaxed any new form among the lowest two that another learned potential found from those forms and 32 or more distortions. That search had two rounds, whose starts and forms are counted together, repeats included. The second had more and other distortions, and handed up to twice as many forms to r²SCAN. HSE06 relaxed the lowest of them and further starts, with the charge +2, +1, 0, −1 or −2. Each charge's lowest state was then solved again, in every functional, with a free spin and a search for lower electronic states. A charge counts only if it stays at the defect. Its periodic images are removed by this study's own solution of Komsa and Pasquarello's model, with a Gaussian charge and a fitted dipole between layers of calculated permittivity, lined up at the far atoms. As a check, HSE06 relaxed each state again in a cell of twice the area, without that search. A layer's band edges are calculated apart, in the same functional on a k-mesh, and lined up by the potential at its inner atoms. They are the bulk material's, and lack a thin layer's confinement, though a monolayer's are those of the lone sheet. A crystal's have r²SCAN's shift from spin–orbit coupling, which nothing else has, and a glass's lie in the tails of its bands. No energy has vibrations or temperature.", "known_errors": "Against 10 measured levels of dangling bonds at Si and SiC under SiO₂, HSE06 was 0.58 eV off on average (28% of the gap). That failed our check, as it did no better between like cases than predicting no change. On Si its +1/0 levels were on average 0.31 eV too low (28%), and its 0/−1 levels 0.13 eV too high (12%). On SiC those of a C adatom over a second-layer C, which may not be the measured centre, were 2.01 eV too high (62%). Against 46 measured levels of main-group defects in bulk crystals, placed in the middle of such stacks' channels, HSE06 gave a value for 43, and was 0.13 eV off on average (7% of the gap). That missed our marks, but beat predicting no change between like cases. Against 24 measured levels of transition metals placed likewise, HSE06 was 0.18 eV off on average (13% of the gap). That passed our check. Against 7 measured valence offsets of heterojunctions, HSE06 was 0.12 eV off on average (23% of their size). That missed our marks, but beat predicting no change between like cases. HSE06's isotropic hyperfine couplings were a median of 22% from 9 measured ones. That missed our marks, but beat predicting no change between like cases. A 4×4 k-mesh moved r²SCAN's formation energies of seven defects by up to 0.03 eV (about 1%) in a stack on Si that is 12 Å wide, and a Si vacancy's by 0.18 eV (about 5%) in one of 11 Å. The search for forms had one round unless the method says two, and it can miss a lower one, above all in a glass. After one round, a harder search put some charge over 0.1 eV lower in r²SCAN in 18 of 70 random defects, by 0.55 eV on average (19% of those formation energies) and up to 1.3. After two, a third round did so in 8 of 50 others, by 0.47 eV on average (23% of those formation energies) and up to 1.0. A state with fewer than two unpaired electrons had our DFT code's light search for lower electronic states, and its standard one lowered none of 180 such states. In 139 defects, VASP's r²SCAN levels on the same structures differed by 0.02 eV on average (0.8% of the first layer's HSE06 gap).", "notes": ["A cell of twice the area moves HSE06's energy of charge +2 by +0.26 eV, +1 by +0.22 eV, 0 by +0.31 eV and −1 by +0.16 eV, so the values aren't converged to better than that.", "At a level outside the gap of GaAs, one of the two charges would in time give its carrier to those bands. It stays at the defect here, since this thin cell's gap is wider or its own atoms hold it."], "conventions": "Edges, levels and orbitals count from each functional's own valence edge of GaAs, where that layer comes nearest to the defect. A formation energy has the Fermi level there, and exchanges atoms with α-Ga and grey As. A solid element has its r²SCAN structure, with rVV10 for As, a dense k-mesh, and no spin unless it's Cr, Mn, Fe, Co or Ni. A hybrid's energy for a metal is a doubtful zero, as the program often warned there of an unstable state, and its search lowered Co and Ni by 0.1 to 0.3 eV an atom. Atoms keep their numbers in the clean stack. The near atoms' places count from the defect's centre, with z across the layers. Each is at its periodic image nearest that, so a bond may cross the cell's edge. An IAO charge is an atom's charge in our DFT code's intrinsic atomic orbitals. A distortion includes any shift of whole layers against each other, which so small a cell can exaggerate.", "the_site_in_the_clean_stack_in_HSE06": {"atoms": [{"atom": "As82", "bonds_angstrom": ["Ga 2.454", "Ga 2.455", "Ga 2.455", "Ga 2.455"], "bond_angles_degrees": [109.4, 109.4, 109.5, 109.5, 109.5, 109.5], "iao_charge": -0.08}]}, "band_edges_eV": {"HSE06": {"GaAs": {"valence": 0.0, "conduction": 1.25}, "Al₀.₂₅Ga₀.₇₅As": {"valence": -0.14, "conduction": 1.43}}, "HISS": {"GaAs": {"valence": 0.0, "conduction": 1.62}, "Al₀.₂₅Ga₀.₇₅As": {"valence": -0.15, "conduction": 1.8}}, "TASK": {"GaAs": {"valence": 0.0, "conduction": 1.56}, "Al₀.₂₅Ga₀.₇₅As": {"valence": -0.16, "conduction": 1.76}}, "r²SCAN": {"GaAs": {"valence": 0.0, "conduction": 0.85}, "Al₀.₂₅Ga₀.₇₅As": {"valence": -0.14, "conduction": 1.06}}, "G₀W₀ from HSE06, in the bulk crystal, on HSE06's scale, with no like correction to the defect's levels": {"known_error": "G₀W₀'s edges aren't shown to be better than the hybrids'. It has no vertex terms or vibrations, its gap of Si is 1.41 eV, or 26% over the 1.12 measured at room temperature, and a start from r²SCAN made seven crystals' gaps 6 to 15% narrower.", "GaAs": {"valence": -0.58, "conduction": 0.91}, "Al₀.₂₅Ga₀.₇₅As": {"valence": -0.73, "conduction": 1.11}}}, "lowest held charges as the Fermi level rises through the gap of GaAs": {"HSE06": ["+1", "0", "−1", "−2"], "HISS": ["+1", "0", "−1", "−2"], "TASK": ["0", "−1", "−2"], "r²SCAN": ["0", "−1", "−2"]}, "charge_transition_levels": [{"charges": "+2/+1", "eV": {"HSE06": -0.22, "HISS": -0.18, "TASK": -0.39}, "against GaAs": {"under the valence edge": ["HSE06", "HISS", "TASK"]}, "in_HSE06": {"both_charges_can_be_the_lowest": true, "from the edges of GaAs, eV": {"over_valence": -0.22, "under_conduction": 1.46}, "from the edges of Al₀.₂₅Ga₀.₇₅As, eV": {"over_valence": -0.08, "under_conduction": 1.65}, "at the fixed atoms of charge +2": {"vertical_level_eV": 0.01, "relaxation_energy_eV": 0.22}, "eV in a cell of twice the area": -0.26}}, {"charges": "+1/0", "eV": {"HSE06": 0.03, "HISS": 0.2, "TASK": -0.11, "r²SCAN": -0.12}, "against GaAs": {"in the gap": ["HSE06", "HISS"], "under the valence edge": ["TASK", "r²SCAN"]}, "in_HSE06": {"both_charges_can_be_the_lowest": true, "note": "The two charges differ in their bonds, so the distortion and any relaxation energy include that rebonding, which may have a barrier.", "from the edges of GaAs, eV": {"over_valence": 0.03, "under_conduction": 1.21}, "from the edges of Al₀.₂₅Ga₀.₇₅As, eV": {"over_valence": 0.17, "under_conduction": 1.4}, "at the fixed atoms of charge +1": {"vertical_level_eV": 0.22, "relaxation_energy_eV": 0.19}, "eV in a cell of twice the area": 0.12}}, {"charges": "0/−1", "eV": {"HSE06": 0.39, "HISS": 0.47, "TASK": 0.27, "r²SCAN": 0.19}, "against GaAs": {"in the gap": ["HSE06", "HISS", "TASK", "r²SCAN"]}, "in_HSE06": {"both_charges_can_be_the_lowest": true, "mass_weighted_distortion_angstrom_root_u": 2.6, "from the edges of GaAs, eV": {"over_valence": 0.39, "under_conduction": 0.86}, "from the edges of Al₀.₂₅Ga₀.₇₅As, eV": {"over_valence": 0.53, "under_conduction": 1.04}, "at the fixed atoms of charge 0": {"vertical_level_eV": 0.61, "relaxation_energy_eV": 0.22}, "at the fixed atoms of charge −1": {"vertical_level_eV": 0.22, "relaxation_energy_eV": 0.17}, "eV in a cell of twice the area": 0.24}}, {"charges": "−1/−2", "eV": {"HSE06": 0.76, "HISS": 0.9, "TASK": 0.69, "r²SCAN": 0.56}, "against GaAs": {"in the gap": ["HSE06", "HISS", "TASK", "r²SCAN"]}, "in_HSE06": {"both_charges_can_be_the_lowest": true, "mass_weighted_distortion_angstrom_root_u": 2.5, "from the edges of GaAs, eV": {"over_valence": 0.76, "under_conduction": 0.49}, "from the edges of Al₀.₂₅Ga₀.₇₅As, eV": {"over_valence": 0.89, "under_conduction": 0.68}, "at the fixed atoms of charge −1": {"vertical_level_eV": 0.99, "relaxation_energy_eV": 0.24}, "at the fixed atoms of charge −2": {"vertical_level_eV": 0.55, "relaxation_energy_eV": 0.2}, "eV in a cell of twice the area": 0.61}}], "U = E(q+1) + E(q−1) − 2E(q), in eV, by q": {"+1": {"HSE06": 0.25, "HISS": 0.38, "TASK": 0.28}, "0": {"HSE06": 0.36, "HISS": 0.27, "TASK": 0.37, "r²SCAN": 0.32}, "−1": {"HSE06": 0.36, "HISS": 0.43, "TASK": 0.42, "r²SCAN": 0.36}}, "charge_states": [{"charge": "+2", "formation_energy_eV": {"HSE06": 2.81, "HISS": 2.87}, "in_HSE06": {"net_spin_moment_mu_B": 0, "atoms": [{"atom": "Ga193", "bonds_angstrom": {"Ga77": 2.437, "Ga74": 2.445}, "bond_angles_degrees": [126.1], "iao_charge": 0.08}], "new_bonds_angstrom": {"Ga74–Ga193": 2.44, "Ga77–Ga193": 2.44}, "largest_move_of_a_host_atom_angstrom": {"within 5 Å": 0.34, "beyond": 0.06}, "localised_orbitals": [{"eV": 0.03, "spin": "both", "filling": 0.0, "share_on_the_near_atoms": 0.68, "largest_shares": {"Ga193": 0.22, "Ga94": 0.08, "Ga89": 0.07, "Ga74": 0.04}}, {"eV": 0.38, "spin": "both", "filling": 0.0, "share_on_the_near_atoms": 0.74, "largest_shares": {"Ga193": 0.24, "Ga89": 0.12, "Ga94": 0.11, "As87": 0.06}}], "included_correction_for_periodic_images_eV": 0.09, "near_atoms_angstrom": {"Ga193": [0.01, 0.0, -0.09], "Ga74": [-1.54, -1.54, -1.2], "Ga77": [1.54, 1.54, -1.2], "Ga94": [1.6, -1.61, 1.79], "Ga89": [-1.62, 1.61, 1.79], "As72": [-2.82, -0.02, -2.66], "As66": [-0.02, -2.83, -2.66], "As65": [0.02, 2.83, -2.67], "As70": [2.83, 0.02, -2.67], "As86": [2.84, -2.83, 0.11], "As87": [-2.84, 2.84, 0.11], "As85": [2.92, 2.92, 0.19], "As88": [-2.92, -2.92, 0.19], "As97": [0.05, 2.85, 3.01], "As102": [2.85, 0.05, 3.02], "As104": [-2.85, -0.05, 3.02], "As98": [-0.05, -2.85, 3.02]}}, "change of HSE06's formation energy in a cell of twice the area, eV": 0.26}, {"charge": "+1", "formation_energy_eV": {"HSE06": 2.59, "HISS": 2.69, "r²SCAN": 2.51}, "in_HSE06": {"net_spin_moment_mu_B": 1, "atoms": [{"atom": "Ga193", "bonds_angstrom": {"Ga77": 2.422, "Ga74": 2.425, "Ga94": 2.568}, "bond_angles_degrees": [113.2, 113.5, 120.5], "iao_charge": -0.02}], "new_bonds_angstrom": {"Ga74–Ga193": 2.43, "Ga77–Ga193": 2.42, "Ga94–Ga193": 2.57}, "largest_move_of_a_host_atom_angstrom": {"within 5 Å": 0.36, "beyond": 0.04}, "hirshfeld_spins": {"Ga193": 0.23, "Ga94": 0.17, "Ga74": 0.05, "As102": 0.04}, "hyperfine_couplings_MHz": [{"atom": "Ga94", "isotope": "Ga-69", "isotropic": 193.3, "principal_values": [135.6, 136.0, 308.2]}, {"atom": "Ga193", "isotope": "Ga-69", "isotropic": -93.8, "principal_values": [-176.9, -175.0, 70.5]}, {"atom": "Ga74", "isotope": "Ga-69", "isotropic": 38.6, "principal_values": [21.9, 24.4, 69.3]}, {"atom": "Ga77", "isotope": "Ga-69", "isotropic": 26.9, "principal_values": [12.0, 14.4, 54.2]}], "localised_orbitals": [{"eV": 0.21, "spin": "down", "filling": 0.0, "share_on_the_near_atoms": 0.69, "largest_shares": {"Ga193": 0.2, "Ga94": 0.14, "Ga74": 0.05, "Ga77": 0.05}}, {"eV": 0.6, "spin": "up", "filling": 0.0, "share_on_the_near_atoms": 0.73, "largest_shares": {"Ga193": 0.23, "Ga89": 0.21, "As87": 0.05, "As86": 0.04}}, {"eV": 0.7, "spin": "down", "filling": 0.0, "share_on_the_near_atoms": 0.74, "largest_shares": {"Ga193": 0.23, "Ga89": 0.21, "As87": 0.06, "As86": 0.05}}], "included_correction_for_periodic_images_eV": 0.02, "near_atoms_angstrom": {"Ga193": [0.13, -0.13, -0.02], "Ga74": [-1.51, -1.47, -1.21], "Ga77": [1.47, 1.51, -1.21], "Ga94": [1.46, -1.47, 1.72], "Ga89": [-1.62, 1.62, 1.81], "As66": [-0.03, -2.82, -2.66], "As70": [2.83, 0.03, -2.67], "As72": [-2.85, -0.02, -2.68], "As65": [0.02, 2.85, -2.68], "As86": [2.82, -2.82, 0.15], "As87": [-2.83, 2.83, 0.11], "As88": [-2.89, -2.89, 0.17], "As85": [2.89, 2.89, 0.17], "As97": [0.06, 2.84, 3.02], "As104": [-2.85, -0.06, 3.02], "As102": [2.87, 0.02, 3.04], "As98": [-0.02, -2.87, 3.04]}}, "change of HSE06's formation energy in a cell of twice the area, eV": 0.22}, {"charge": "0", "formation_energy_eV": {"HSE06": 2.62, "HISS": 2.89, "r²SCAN": 2.39}, "in_HSE06": {"net_spin_moment_mu_B": 0, "atoms": [{"atom": "Ga193", "bonds_angstrom": {"Ga74": 2.383, "Ga77": 2.384, "Ga89": 2.605, "Ga94": 2.606}, "bond_angles_degrees": [94.1, 111.2, 111.2, 111.2, 111.2, 115.9], "iao_charge": -0.17}], "new_bonds_angstrom": {"Ga74–Ga193": 2.38, "Ga77–Ga193": 2.38, "Ga89–Ga193": 2.6, "Ga94–Ga193": 2.61}, "largest_move_of_a_host_atom_angstrom": {"within 5 Å": 0.21, "beyond": 0.05}, "localised_orbitals": [{"eV": 0.6, "spin": "both", "filling": 0.0, "share_on_the_near_atoms": 0.72, "largest_shares": {"Ga193": 0.19, "Ga89": 0.12, "Ga94": 0.12, "As86": 0.08}}], "included_correction_for_periodic_images_eV": -0.01, "near_atoms_angstrom": {"Ga193": [0.0, 0.0, 0.0], "Ga74": [-1.43, -1.43, -1.27], "Ga77": [1.43, 1.43, -1.27], "Ga89": [-1.35, 1.35, 1.77], "Ga94": [1.35, -1.35, 1.78], "As86": [2.74, -2.74, 0.17], "As87": [-2.74, 2.74, 0.17], "As66": [-0.03, -2.86, -2.71], "As70": [2.86, 0.03, -2.71], "As72": [-2.86, -0.03, -2.71], "As65": [0.03, 2.86, -2.71], "As88": [-2.85, -2.85, 0.14], "As85": [2.85, 2.85, 0.14], "As104": [-2.87, -0.04, 3.06], "As97": [0.04, 2.87, 3.06], "As98": [-0.04, -2.87, 3.06], "As102": [2.87, 0.04, 3.06]}}, "change of HSE06's formation energy in a cell of twice the area, eV": 0.31}, {"charge": "−1", "formation_energy_eV": {"HSE06": 3.02, "HISS": 3.36, "r²SCAN": 2.58}, "in_HSE06": {"net_spin_moment_mu_B": 1, "atoms": [{"atom": "Ga193", "bonds_angstrom": {"Ga74": 2.383, "Ga77": 2.383, "Ga94": 2.475, "Ga89": 2.476}, "bond_angles_degrees": [102.5, 110.6, 110.6, 110.7, 110.7, 111.5], "iao_charge": -0.28}], "new_bonds_angstrom": {"Ga74–Ga193": 2.38, "Ga77–Ga193": 2.38, "Ga89–Ga193": 2.48, "Ga94–Ga193": 2.47}, "largest_move_of_a_host_atom_angstrom": {"within 5 Å": 0.1, "beyond": 0.04}, "hirshfeld_spins": {"Ga193": 0.22, "Ga89": 0.14, "Ga94": 0.13, "As86": 0.09}, "hyperfine_couplings_MHz": [{"atom": "Ga89", "isotope": "Ga-69", "isotropic": 391.2, "principal_values": [343.4, 347.0, 483.3]}, {"atom": "Ga94", "isotope": "Ga-69", "isotropic": 386.3, "principal_values": [339.2, 342.8, 476.8]}, {"atom": "As86", "isotope": "As-75", "isotropic": 64.4, "principal_values": [30.0, 32.1, 131.1]}, {"atom": "As87", "isotope": "As-75", "isotropic": 64.0, "principal_values": [29.7, 31.8, 130.5]}], "localised_orbitals": [{"eV": 0.16, "spin": "down", "filling": 1.0, "share_on_the_near_atoms": 0.64, "largest_shares": {"Ga193": 0.16, "Ga94": 0.06, "Ga89": 0.06, "Ga74": 0.06}}, {"eV": 0.23, "spin": "up", "filling": 1.0, "share_on_the_near_atoms": 0.62, "largest_shares": {"Ga193": 0.14, "Ga89": 0.09, "Ga94": 0.09, "As86": 0.07}}, {"eV": 0.95, "spin": "down", "filling": 0.0, "share_on_the_near_atoms": 0.74, "largest_shares": {"Ga193": 0.19, "Ga89": 0.13, "Ga94": 0.13, "As86": 0.07}}], "included_correction_for_periodic_images_eV": 0.02, "near_atoms_angstrom": {"Ga193": [0.0, 0.0, 0.11], "Ga74": [-1.39, -1.39, -1.23], "Ga77": [1.39, 1.39, -1.23], "Ga89": [-1.37, 1.37, 1.66], "Ga94": [1.36, -1.36, 1.66], "As66": [-0.02, -2.85, -2.69], "As70": [2.85, 0.02, -2.69], "As72": [-2.85, -0.02, -2.69], "As65": [0.02, 2.85, -2.69], "As86": [2.8, -2.8, 0.18], "As87": [-2.8, 2.8, 0.18], "As88": [-2.84, -2.84, 0.15], "As85": [2.84, 2.84, 0.15], "As104": [-2.86, -0.01, 3.04], "As97": [0.01, 2.86, 3.04], "As98": [-0.01, -2.86, 3.04], "As102": [2.86, 0.01, 3.04]}}, "change of HSE06's formation energy in a cell of twice the area, eV": 0.16}, {"charge": "−2", "formation_energy_eV": {"HSE06": 3.77, "HISS": 4.26, "r²SCAN": 3.14}, "in_HSE06": {"net_spin_moment_mu_B": 0, "atoms": [{"atom": "Ga193", "bonds_angstrom": {"Ga89": 2.369, "Ga94": 2.369, "Ga74": 2.375, "Ga77": 2.375}, "bond_angles_degrees": [108.1, 109.4, 109.4, 109.4, 109.5, 111.0], "iao_charge": -0.39}], "new_bonds_angstrom": {"Ga74–Ga193": 2.37, "Ga77–Ga193": 2.37, "Ga89–Ga193": 2.37, "Ga94–Ga193": 2.37}, "largest_move_of_a_host_atom_angstrom": {"within 5 Å": 0.09, "beyond": 0.04}, "localised_orbitals": [{"eV": 0.27, "spin": "both", "filling": 1.0, "share_on_the_near_atoms": 0.66, "largest_shares": {"Ga193": 0.17, "Ga77": 0.12, "Ga74": 0.12, "As85": 0.05}}, {"eV": 0.41, "spin": "both", "filling": 1.0, "share_on_the_near_atoms": 0.67, "largest_shares": {"Ga193": 0.17, "Ga74": 0.07, "Ga77": 0.06, "Ga89": 0.06}}, {"eV": 0.6, "spin": "both", "filling": 1.0, "share_on_the_near_atoms": 0.69, "largest_shares": {"Ga193": 0.16, "Ga94": 0.11, "Ga89": 0.11, "As86": 0.07}}], "included_correction_for_periodic_images_eV": 0.11, "near_atoms_angstrom": {"Ga193": [0.0, 0.0, 0.2], "Ga74": [-1.36, -1.36, -1.19], "Ga77": [1.36, 1.36, -1.19], "Ga89": [-1.38, 1.38, 1.54], "Ga94": [1.38, -1.38, 1.54], "As70": [2.85, 0.02, -2.67], "As66": [-0.02, -2.85, -2.67], "As65": [0.02, 2.85, -2.67], "As72": [-2.85, -0.02, -2.67], "As88": [-2.83, -2.83, 0.15], "As85": [2.83, 2.83, 0.15], "As86": [2.85, -2.85, 0.2], "As87": [-2.85, 2.85, 0.2], "As104": [-2.85, 0.03, 3.02], "As97": [-0.03, 2.85, 3.02], "As98": [0.03, -2.85, 3.02], "As102": [2.85, -0.03, 3.02]}}, "change of HSE06's formation energy in a cell of twice the area, eV": 0.01}], "to_add_to_HSE06's_formation_energies_eV": {"with Ga from GaAs that is in equilibrium with the element As": 0.93, "with As from GaAs that is in equilibrium with the element Ga": -0.93}, "charges_tried_and_not_held": {"r²SCAN": {"+4": "a hole lay in the stack's own filled states, wholly or in part", "+3": "a hole lay in the stack's own filled states, wholly or in part", "+2": "a hole lay in the stack's own filled states, wholly or in part"}}, "agreement_of_the_functionals": {"formation_energies_of_one_sign": "5 of 5"}, "run_times": ["r²SCAN relaxation in our DFT code (192 atoms): 116 s on 16 vCPUs (AMD EPYC).", "search of the defect's forms with the learned potential PET-MAD, 2 runs (192 atoms): 75 to 133 s each on 16 vCPUs (AMD EPYC, Intel Xeon).", "r²SCAN single point with a search for lower states in our DFT code (192 atoms): 127 s on 32 vCPUs (AMD EPYC).", "r²SCAN rough single points on the proposed forms in our DFT code, 4 runs (192 atoms): 71 to 342 s each on 16 vCPUs (AMD EPYC 9755, Intel Xeon 6975P-C).", "r²SCAN relaxation in our DFT code, 24 runs (192 atoms): 12 to 36 s each on one H100.", "relaxations with a learned potential, and not DFT, 8 runs (192 atoms): 5 to 10 s each on one shared H100.", "r²SCAN single point with a search for lower states in our DFT code, 4 runs (192 atoms): 15 to 21 s each on one H100.", "HSE06 relaxation in our DFT code (192 atoms): 215 s on 32 vCPUs (AMD EPYC).", "HSE06 single point with a search for lower states in our DFT code, 12 runs (192 atoms): 54 to 220 s each on one H100.", "HSE06 relaxation in our DFT code, 10 runs (192 to 384 atoms): 17 to 123 s each on one H100.", "HISS single point with a search for lower states in our DFT code, 6 runs (192 atoms): 65 to 95 s each on one H100.", "TASK single point with a search for lower states in our DFT code, 5 runs (192 atoms): 16 to 23 s each on one H100.", "TASK single point with a search for lower states in our DFT code (192 atoms): 129 s on 32 vCPUs (AMD EPYC).", "HSE06 relaxation in our DFT code (384 atoms): 46 s on one H200."]}